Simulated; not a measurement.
{"formula": "WS1.744O0.256", "space_group": "R3m", "property": "random alloy", "of": {"alloy": "W(S1-xOx)2", "x": 0.128}, "method": {"name": "r²SCAN+rVV10 on a special quasirandom cell of 117 atoms, at 0 K and without the entropy of mixing; the gap is HSE06's without spin–orbit coupling, self-consistent on one k-point, plus what a dense mesh adds in the end members, and with degenerate band edges averaged", "program": "The DFT code, and icet 4.0 for the arrangement", "known_error": "In our tests on 150 semiconductors to which it gave 1 to 4 eV, HSE06 missed the measured gap by 0.3 eV on average, and was up to about 1 eV too narrow in ionic ones; in 15 alloys, mostly of tetrahedral semiconductors, its bowing was 0.2 eV off on average."}, "notes": ["A point with no name holds a band edge of an end member, and in the alloy may lie on a valley's slope.", "The distances are means over each shared site's 3 nearest atoms.", "O is spread evenly over 2 kinds of site, though real atoms may prefer one.", "The formation energy is relative to bcc W, orthorhombic S₈ and O₂ molecules.", "Coordinates of k are in the reciprocal axes of the conventional cell."], "values": {"band_gap_eV": 1.67, "band_gap_with_spin_orbit_eV": 1.62, "gap_type": "indirect", "valence_top_at": "zone-boundary point k = (0, 0, 1.5)", "conduction_bottom_at": "near k = (0.33, 0.33, 0)", "least_direct_gap_at_the_points_calculated_eV": 2.46, "gaps_to_the_conduction_edge_at_other_points_eV": {"near k = (0.17, 0.17, 0)": 1.71}, "bowing_at_this_x_eV": -0.32, "end_members_gaps_in_this_structure_eV": {"WS2": 1.6, "WO2": 1.64}, "mixing_energy_meV_per_atom": 27.0, "interaction_parameter_eV_per_shared_site": 0.362, "formation_energy_eV_per_atom": -1.039, "density_g_per_cm3": 7.67, "volume_Å3_per_atom": 17.59, "volume_above_vegards_law_percent": 2.7, "mean_nearest_neighbour_distances_Å": {"W–S": 2.4, "W–O": 2.06}}, "structure": {"cell": {"a": 3.117, "c": 18.818}, "sites": [["W", "3a", 0, 0, 0], [{"S": 0.872, "O": 0.128}, "3a", 0, 0, 0.2525], [{"S": 0.872, "O": 0.128}, "3a", 0, 0, 0.4142]], "relaxed_in": "r²SCAN+rVV10", "starting_structure": "one between the relaxed WS2 and WO2, both begun in the structure of WS2, which is a measured one from the Crystallography Open Database"}, "ground_state": {"method": "r²SCAN+rVV10", "program": "dft", "energy_above_hull_meV_per_atom": 35}, "notes_on_the_results": {"notes": ["The gap with spin–orbit coupling is HSE06's, less the 0.05 eV that the coupling takes from r²SCAN+rVV10's gap in this cell.", "Among measured and predicted phases the hull is of WS2 (P6_3/mmc) and WO2 (Pnma), and lies 8 meV per atom below the end members in this structure, from which the mixing energy is taken.", "The structure is the supercell's average, in WS2's symmetry, and the atoms lie up to 0.53 Å from its sites. A learned potential took the relaxation's first steps, and DFT finished it."]}, "run_times": {"this_property": ["r²SCAN+rVV10 single point, 3 runs (3 atoms): from 2 s (108 k-points) to 14 s (196 k-points, spin-polarised) on 4 vCPUs (AMD EPYC), summing to 22 s.", "r²SCAN+rVV10 relaxation, 2 runs (3 atoms): 5 s (722 k-points, 4 steps) and 8 s (196 k-points, 7 steps) on 4 vCPUs.", "r²SCAN+rVV10 single point with band energies, 2 runs (3 atoms, 196 k-points): 3 s (bands at 37 k-points) and 4 s (bands at 151 k-points) on 4 vCPUs (AMD EPYC).", "r²SCAN+rVV10+SOC single point with band energies, 2 runs (3 atoms, 108 k-points): 3 s (bands at 11 k-points) and 3 s (with a search for the band edges over many further k-points) on 4 vCPUs (AMD EPYC).", "The learned potential PET-MAD, first guess at the structure, which DFT may not use (3 atoms): 11 s on 4 vCPUs (AMD EPYC).", "r²SCAN+rVV10 single point, 3 runs (3 atoms): from 6 s (256 k-points, spin-polarised) to 8 s (312 k-points) on 4 vCPUs (AMD EPYC), summing to 20 s.", "r²SCAN+rVV10 relaxation, 4 runs (3 atoms): from 8 s (196 k-points, 7 steps) to 12 s (256 k-points, 10 steps) on 4 vCPUs (AMD EPYC), summing to 38 s.", "r²SCAN+rVV10 relaxation (117 atoms, 2×2×2 k-mesh, 6 steps): 2.1 min on 16 vCPUs (AMD EPYC).", "r²SCAN+rVV10 single point with band energies, 4 runs (3 atoms): from 5 s (256 k-points, bands at 21 k-points) to 8 s (256 k-points, bands at 182 k-points) on 4 vCPUs (AMD EPYC), summing to 23 s.", "r²SCAN+rVV10 single point with band energies (117 atoms, 1 k-point, bands at 7 k-points): 57 s on 16 vCPUs (AMD EPYC).", "The learned potential PET-MAD, relaxations of the shaken end members, with the choice of their supercell (117 atoms): 80 s on 4 vCPUs (AMD EPYC).", "HSE06 single point with band energies, 4 runs (3 atoms, bands at 3 k-points): from 6 s (39 k-points) to 15 s (432 k-points) on 16 vCPUs (AMD EPYC), summing to 42 s.", "icet and the learned potential PET-MAD, search for a special quasirandom structure, and its relaxation to start DFT from (117 atoms): 2.3 min on 4 vCPUs (Intel Xeon).", "r²SCAN+rVV10+SOC single point with band energies, 2 runs (3 atoms, 39 k-points, bands at 3 k-points): 6 to 7 s each on 4 vCPUs (AMD EPYC).", "r²SCAN+rVV10+SOC single point with band energies (117 atoms, 1 k-point, bands at 2 k-points): 2.3 min on 16 vCPUs (AMD EPYC).", "HSE06 single point with unfolded bands (117 atoms, 1 k-point, bands at 3 k-points): 54 min on 16 vCPUs (AMD EPYC).", "Together these used 16 vCPU-hours.", "Of these, the runs added for a random alloy's supercell (methods run: r²SCAN+rVV10, a learned potential, HSE06, r²SCAN+rVV10+SOC) used 16 vCPU-hours.", "A calculation may also rest on runs that weren't added for it.", "Its runs, timed or not, include those on its pure end members."]}}